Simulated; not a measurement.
{"subject": "A step of wet etching: the Si–Ge bond of Si(OSiH₃)₃–GeH₃, attacked in water by water, with 3 further water molecules", "context": "The cluster is a free molecule that stands for one site of SiGe under its native oxide, with no lattice to hold it. The etchant is met in rinses and every aqueous bath. Clusters and etchants are crossed systematically, so this needn't be a workable etch, and one step's rate isn't a film's etch rate.", "cluster_smiles": "[SiH3]O[Si:1](O[SiH3])(O[SiH3])[GeH3:2]", "etchant_smiles": "[OH2:3]", "numbered_atoms": "1 is the centre, 2 leaves it, and 3 or an atom like it attacks. Protons on N, O, S and halogens are free to move, so the names are of the starting forms.", "total_charge": 0, "method": {"search": "A learned potential (OrbMol-v2), with a correction for the solvent that we fitted to DFT, searched at random for the complexes, intermediates and saddles, with protons passing directly or by way of the other molecules. It kept only paths on which the named etchant breaks the named bond, though a water may bind the centre too, and which leave the cluster's other bonds whole. So an attack by another of the molecules, on another bond or on a capping group may be faster. Most of that search ran on a quicker network that we taught to copy the potential, which then refined the lowest. All structures are closed shells, so no path by way of radicals, or of the solid's own electrons and holes, was searched.", "structures_and_vibrations": "B3LYP-D4 in PySCF, in a C-PCM continuum of water with SMD's radii (but at least 2 Å for metals), then converged the lowest candidates, followed each saddle downhill to both its ends by relaxations in short steps, and gave the vibrations, by differences of its forces. Its basis is def2-SVP on H to F, and def2-TZVP on heavier atoms without the main groups' f functions, with diffuse functions on N, chalcogens and halogens. Every structure, vibration and energy here is from DFT or beyond. ", "energies": "Final energies are single points by PySCF, in the def2-TZVPD basis with density fitting, in SMD's continuum of water at 25 °C, with SMD18's radii for Br and I and at least 2 Å for each metal. Elements past Kr have def2's scalar-relativistic core potentials, and there is no other relativity, no spin–orbit coupling and no counterpoise correction. The second continuum is C-PCM, with 1.2 times the van der Waals radii (1.32 Å for H, and at least 2.4 Å for metals) and no surface tensions. The values in a vacuum are on the same structures. There most ions with two or more negative charges don't bind their last electrons, which only the basis holds in. CCSD(T) is a composite estimate of its basis limit in a vacuum, with ωB97M-V's solvation energy added: Hartree–Fock in quadruple zeta, MP2's correlation extrapolated from triple and quadruple zeta (both by PySCF), and Psi4's DLPNO-CCSD(T) less its local MP2 in triple zeta, with its normal cut-offs, but for a tight one on pairs and looser ones on triples. The bases are jun-cc-pV(n+d)Z for H, B to F and Al to Cl, cc-pwCVnZ for the d block, and aug-cc-pwCVnZ less its highest diffuse shell for the heavier p block, with core potentials from Cu on. The d block's outer cores and the heavier p block's d shells are correlated, and other cores are frozen. On 14 small reactions of ours, the local approximation was 0.014 eV (0.6% of their mean size) from canonical CCSD(T) on average, and at most 0.04 eV (3%), and bound every complex a little too weakly.", "charges_and_bond_orders": "Charges, Wiberg's bond orders (both in intrinsic atomic orbitals) and frontier levels are ωB97M-V's in SMD. Atoms are numbered by their lines in that point's own structure, and angles are in degrees.", "free_energies": "A free energy adds to each method's energy the zero-point and thermal terms of a rigid rotor and harmonic oscillator, with Grimme's free-rotor entropy for soft modes, at 1 mol/L. Each state is the lowest arrangement that was found for it, with no symmetry number or entropy of conformers, so values are for one bond. Changes of conformer and of hydrogen bonds, the moves of protons away from an intermediate's centre or within the reactants' and products' complexes, and a metal's uptake of water are all taken to be fast.", "barriers_and_rates": "The barrier is the largest rise in free energy along the path, from the separate reactants, their complex, or any intermediate that is reached before that rise's top. B3LYP-D4, with estimated thermal terms, judges which minima off the path are so reached. But where such a minimum seemed deep enough to raise the barrier, and its way in lay within about 30 kJ/mol of that top, ωB97M-V at 25 °C settles it for all methods. Every method's barrier is along the path that is lowest by ωB97M-V, which needn't be its own lowest. Rates are Eyring's, with no tunnelling or recrossing. The continuum is that of pure water at 25 °C at every temperature, which is a rough stand-in for a hot or concentrated bath, and its own entropy is counted in the energy. Bringing molecules together costs a gas's entropy here, so a barrier from the separate reactants probably grows too fast with temperature, by roughly 15 kJ/mol in 100 K, and these rates give no reliable activation energy."}, "known_errors": "These calculations missed their check against measurements, in every method. On 31 measured rates of molecules in water, ωB97M-V's barriers are 13 kJ/mol (17%) off on average, which is over a hundredfold in rate. It orders 49 of 53 clearly different pairs of molecules' rates rightly, but its differences are about as far off as the measured ones are large. Against 19 etch rates of Si, Ge and their compounds, each taken as one site's barrier, it's 27 kJ/mol (30%) off, and orders only 16 of 21 clear pairs rightly, so it doesn't predict selectivities. Its 22 activation energies are 30 kJ/mol (51%) too low on average. No molecule tested an oxidation, fluoride's attack on Si, or any bond of Si or Ge but Si–O, and nothing tested HfO₂, ZrO₂, a low-k film or any III–V compound but AlN. For bonds of Ge, ωB97M-V rightly makes SiGe slower than Si in TMAH, but with a barrier 40 kJ/mol (46%) too high. That of Ge in H₂O₂ is 57 (83%) too high, which wrongly makes it slower than Si there, though it really etches far faster. In our own tests, three new searches in place of the one, with an earlier and less thorough way of following them up, moved 102 barriers by 4 kJ/mol (6%) on average, 13 of them by over 10, and by at most 26. Converging and vibrating the structures again in a triple-zeta basis on every atom moved 21 smaller cases' barriers by 1.2 kJ/mol (1.4%) on average, and by at most 4. The forces leave out the grid's response. Adding it, on a finer grid, moved 34 structures' free energies by 0.3 kJ/mol on average (0.4% of a typical barrier), and by at most 3.", "separate_reactants": {"about": "The zero of every level is the cluster alone at 1 mol/L, and the etchant together with its waters at 13.8 mol/L, which is pure water's 55.3 shared among such clusters, each in the continuum.", "cluster": {"centre": "Si3", "centre's_charge": 1.56, "centre's_neighbours": [{"atoms": "Si3–Ge4", "group": "GeH₃, which leaves", "length_ang": 2.369, "bond_order": 0.91, "charge": 0.18}, {"atoms": "Si3–O2", "group": "O(Si)", "length_ang": 1.633, "bond_order": 0.73, "charge": -1.01, "hydrogen_bonds_accepted": 0, "angle_from_the_leaving_atom": 110}, {"atoms": "Si3–O5", "group": "O(Si)", "length_ang": 1.633, "bond_order": 0.73, "charge": -1.01, "hydrogen_bonds_accepted": 0, "angle_from_the_leaving_atom": 110}, {"atoms": "Si3–O7", "group": "O(Si)", "length_ang": 1.633, "bond_order": 0.73, "charge": -1.01, "hydrogen_bonds_accepted": 0, "angle_from_the_leaving_atom": 110}], "highest_filled_eV": -10.067, "lowest_empty_eV": 0.827, "imaginary_modes_counted_as_real_per_cm": ["12i"]}, "etchant_with_its_waters": {"molecules": "4 H₂O", "highest_filled_eV": -11.552}}, "mechanism": "associative: the centre takes a new group, and the bond breaks afterwards", "lowest_path_found": [{"point": "the reactants' complex", "molecules": "GeSi₄H₁₂O₃ + 4 H₂O", "free_energy_at_25_C_kJ_per_mol": {"ωB97M-V": 26.8, "PBE0-D3(BJ)": 25.5, "r²SCAN-D4": 23.4, "LC-ωPBE-D3(BJ)": 26.4, "ωB97M-V in C-PCM": 34.5}, "energy_without_thermal_terms_by_ωB97M-V_kJ_per_mol": -28.4, "centre": "Si3", "centre's_charge": 1.55, "centre's_neighbours": [{"atoms": "Si3–Ge8", "group": "GeH₃, which leaves", "length_ang": 2.378, "bond_order": 0.89, "charge": 0.15}, {"atoms": "Si3–O2", "group": "O(Si)", "length_ang": 1.645, "bond_order": 0.71, "charge": -1.0, "hydrogen_bonds_accepted": 1, "angle_from_the_leaving_atom": 111}, {"atoms": "Si3–O4", "group": "O(Si)", "length_ang": 1.638, "bond_order": 0.72, "charge": -1.0, "hydrogen_bonds_accepted": 1, "angle_from_the_leaving_atom": 111}, {"atoms": "Si3–O6", "group": "O(Si)", "length_ang": 1.622, "bond_order": 0.75, "charge": -1.0, "hydrogen_bonds_accepted": 0, "angle_from_the_leaving_atom": 113}]}, {"point": "saddle 1", "what": "Between the two ends of its descents, Si3–O12 forms.", "unstable_mode_per_cm": "66i", "that_mode_mostly_changes": ["Si3–O12"], "free_energy_at_25_C_kJ_per_mol": {"ωB97M-V": 50.1, "PBE0-D3(BJ)": 56.2, "r²SCAN-D4": 52.4, "LC-ωPBE-D3(BJ)": 51.9, "ωB97M-V in C-PCM": 58.1}, "energy_without_thermal_terms_by_ωB97M-V_kJ_per_mol": 2.2, "centre": "Si3", "centre's_charge": 1.53, "centre's_neighbours": [{"atoms": "Si3–Ge8", "group": "GeH₃, which leaves", "length_ang": 2.384, "bond_order": 0.89, "charge": 0.15}, {"atoms": "Si3–O2", "group": "O(Si)", "length_ang": 1.653, "bond_order": 0.71, "charge": -1.01, "hydrogen_bonds_accepted": 0, "angle_from_the_leaving_atom": 119}, {"atoms": "Si3–O4", "group": "O(Si)", "length_ang": 1.652, "bond_order": 0.71, "charge": -1.0, "hydrogen_bonds_accepted": 0, "angle_from_the_leaving_atom": 120}, {"atoms": "Si3–O6", "group": "O(Si)", "length_ang": 1.701, "bond_order": 0.61, "charge": -1.02, "hydrogen_bonds_accepted": 0, "angle_from_the_leaving_atom": 98}, {"atoms": "Si3–O12", "group": "OH₂", "length_ang": 2.238, "bond_order": 0.23, "charge": -0.75, "hydrogen_bonds_accepted": 0, "angle_from_the_leaving_atom": 86}]}, {"point": "intermediate 1", "what": "an adduct", "molecules": "GeSi₄H₁₄O₄ + 3 H₂O", "free_energy_at_25_C_kJ_per_mol": {"ωB97M-V": 49.6, "PBE0-D3(BJ)": 54.2, "r²SCAN-D4": 50.6, "LC-ωPBE-D3(BJ)": 49.7, "ωB97M-V in C-PCM": 58.8}, "energy_without_thermal_terms_by_ωB97M-V_kJ_per_mol": -0.5, "centre": "Si3", "centre's_charge": 1.53, "centre's_neighbours": [{"atoms": "Si3–Ge8", "group": "GeH₃, which leaves", "length_ang": 2.391, "bond_order": 0.87, "charge": 0.13}, {"atoms": "Si3–O2", "group": "O(Si)", "length_ang": 1.66, "bond_order": 0.7, "charge": -1.01, "hydrogen_bonds_accepted": 0, "angle_from_the_leaving_atom": 119}, {"atoms": "Si3–O4", "group": "O(Si)", "length_ang": 1.66, "bond_order": 0.7, "charge": -1.01, "hydrogen_bonds_accepted": 0, "angle_from_the_leaving_atom": 120}, {"atoms": "Si3–O6", "group": "O(Si)", "length_ang": 1.722, "bond_order": 0.58, "charge": -1.02, "hydrogen_bonds_accepted": 0, "angle_from_the_leaving_atom": 95}, {"atoms": "Si3–O12", "group": "OH₂", "length_ang": 2.071, "bond_order": 0.3, "charge": -0.73, "hydrogen_bonds_accepted": 0, "angle_from_the_leaving_atom": 88}]}, {"point": "saddle 2", "what": "Between the two ends of its descents, Si3–Ge8 breaks and H28 moves from O10 to O12.", "unstable_mode_per_cm": "131i", "that_mode_mostly_changes": ["Si3–Ge8"], "free_energy_at_25_C_kJ_per_mol": {"ωB97M-V": 92.3, "PBE0-D3(BJ)": 94.9, "r²SCAN-D4": 88.7, "LC-ωPBE-D3(BJ)": 105.6, "ωB97M-V in C-PCM": 100.1}, "energy_without_thermal_terms_by_ωB97M-V_kJ_per_mol": 39.7, "centre": "Si3", "centre's_charge": 1.86, "centre's_neighbours": [{"atoms": "Si3–Ge8", "group": "GeH₃, which leaves", "length_ang": 3.091, "bond_order": 0.26, "charge": -0.31}, {"atoms": "Si3–O2", "group": "O(Si)", "length_ang": 1.613, "bond_order": 0.75, "charge": -1.0, "hydrogen_bonds_accepted": 0, "angle_from_the_leaving_atom": 80}, {"atoms": "Si3–O4", "group": "O(Si)", "length_ang": 1.614, "bond_order": 0.76, "charge": -1.0, "hydrogen_bonds_accepted": 0, "angle_from_the_leaving_atom": 86}, {"atoms": "Si3–O6", "group": "O(Si)", "length_ang": 1.636, "bond_order": 0.71, "charge": -1.0, "hydrogen_bonds_accepted": 1, "angle_from_the_leaving_atom": 85}, {"atoms": "Si3–O10", "group": "OH₂", "length_ang": 1.757, "bond_order": 0.52, "charge": -0.72, "hydrogen_bonds_accepted": 0, "angle_from_the_leaving_atom": 175}], "other_changing_bonds": [{"atoms": "O10–H28", "length_ang": 1.041, "bond_order": 0.61}, {"atoms": "O12–H28", "length_ang": 1.487, "bond_order": 0.21}]}, {"point": "intermediate 2", "what": "an intermediate with the bond broken and a new group on the centre", "molecules": "Si₄H₁₀O₄ + GeH₃⁻ + H₃O⁺ + 2 H₂O", "free_energy_at_25_C_kJ_per_mol": {"ωB97M-V": 54.7, "PBE0-D3(BJ)": 52.5, "r²SCAN-D4": 42.5, "LC-ωPBE-D3(BJ)": 70.9, "ωB97M-V in C-PCM": 62.7}, "energy_without_thermal_terms_by_ωB97M-V_kJ_per_mol": 1.3, "centre": "Si3", "centre's_charge": 1.95, "centre's_neighbours": [{"atoms": "Si3–Ge8", "group": "GeH₃, which leaves", "length_ang": 4.389, "bond_order": 0, "charge": -0.31}, {"atoms": "Si3–O2", "group": "O(Si)", "length_ang": 1.615, "bond_order": 0.74, "charge": -1.01, "hydrogen_bonds_accepted": 0, "angle_from_the_leaving_atom": 118}, {"atoms": "Si3–O4", "group": "O(Si)", "length_ang": 1.638, "bond_order": 0.7, "charge": -1.0, "hydrogen_bonds_accepted": 1, "angle_from_the_leaving_atom": 60}, {"atoms": "Si3–O6", "group": "O(Si)", "length_ang": 1.606, "bond_order": 0.75, "charge": -1.01, "hydrogen_bonds_accepted": 0, "angle_from_the_leaving_atom": 131}, {"atoms": "Si3–O11", "group": "OH", "length_ang": 1.634, "bond_order": 0.74, "charge": -0.87, "hydrogen_bonds_accepted": 1, "angle_from_the_leaving_atom": 51}]}, {"point": "saddle 3", "what": "Between the two ends of its descents, H28 moves from O10 to Ge8.", "unstable_mode_per_cm": "758i", "that_mode_mostly_changes": ["O10–H28", "Ge8–H28"], "free_energy_at_25_C_kJ_per_mol": {"ωB97M-V": 46.0, "PBE0-D3(BJ)": 43.8, "r²SCAN-D4": 30.7, "LC-ωPBE-D3(BJ)": 59.3, "ωB97M-V in C-PCM": 48.4}, "energy_without_thermal_terms_by_ωB97M-V_kJ_per_mol": 6.0, "note": "By ωB97M-V, with the thermal terms, it lies under a neighbouring minimum, and so is no barrier from that side.", "centre": "Si3", "centre's_charge": 1.95, "centre's_neighbours": [{"atoms": "Si3–Ge8", "group": "GeH₃, which leaves", "length_ang": 4.367, "bond_order": 0, "charge": -0.18}, {"atoms": "Si3–O2", "group": "O(Si)", "length_ang": 1.637, "bond_order": 0.7, "charge": -1.0, "hydrogen_bonds_accepted": 1, "angle_from_the_leaving_atom": 59}, {"atoms": "Si3–O4", "group": "O(Si)", "length_ang": 1.615, "bond_order": 0.74, "charge": -1.01, "hydrogen_bonds_accepted": 0, "angle_from_the_leaving_atom": 123}, {"atoms": "Si3–O6", "group": "O(Si)", "length_ang": 1.605, "bond_order": 0.76, "charge": -1.01, "hydrogen_bonds_accepted": 0, "angle_from_the_leaving_atom": 126}, {"atoms": "Si3–O12", "group": "OH", "length_ang": 1.636, "bond_order": 0.74, "charge": -0.87, "hydrogen_bonds_accepted": 1, "angle_from_the_leaving_atom": 51}], "other_changing_bonds": [{"atoms": "Ge8–H28", "length_ang": 1.935, "bond_order": 0.46}, {"atoms": "O10–H28", "length_ang": 1.172, "bond_order": 0.46}], "other_imaginary_modes_counted_as_real_per_cm": ["8i"]}, {"point": "the products' complex", "molecules": "Si₄H₁₀O₄ + GeH₄ + 3 H₂O", "free_energy_at_25_C_kJ_per_mol": {"ωB97M-V": -85.4, "PBE0-D3(BJ)": -72.2, "r²SCAN-D4": -82.9, "LC-ωPBE-D3(BJ)": -81.9, "ωB97M-V in C-PCM": -79.5}, "energy_without_thermal_terms_by_ωB97M-V_kJ_per_mol": -128.5, "centre": "Si3", "centre's_charge": 1.94, "centre's_neighbours": [{"atoms": "Si3–Ge8", "group": "GeH₄, which leaves", "length_ang": 4.455, "bond_order": 0, "charge": 0.39}, {"atoms": "Si3–O2", "group": "O(Si)", "length_ang": 1.645, "bond_order": 0.68, "charge": -1.01, "hydrogen_bonds_accepted": 1}, {"atoms": "Si3–O4", "group": "O(Si)", "length_ang": 1.613, "bond_order": 0.73, "charge": -1.01, "hydrogen_bonds_accepted": 0}, {"atoms": "Si3–O6", "group": "O(Si)", "length_ang": 1.618, "bond_order": 0.73, "charge": -1.01, "hydrogen_bonds_accepted": 0}, {"atoms": "Si3–O9", "group": "OH", "length_ang": 1.617, "bond_order": 0.8, "charge": -0.93, "hydrogen_bonds_accepted": 0}]}], "barrier": {"at_25_C_kJ_per_mol": {"ωB97M-V": 92.3, "PBE0-D3(BJ)": 94.9, "r²SCAN-D4": 88.7, "LC-ωPBE-D3(BJ)": 105.6, "ωB97M-V in C-PCM": 100.1}, "range_over_the_methods_kJ_per_mol": 16.9, "that_range_as_percent_of_ωB97M-V's_barrier": 18, "by_ωB97M-V_it_runs": "from the separate reactants to saddle 2", "its_parts_by_ωB97M-V_kJ_per_mol": {"energy_in_a_vacuum": 103.5, "the_continuum": -63.8, "zero_point_energy": 2.4, "thermal_enthalpy": -1.1, "minus_T_times_entropy": 51.3}, "the_same_rise_by_the_structures'_B3LYP-D4_kJ_per_mol": 107.2}, "rates": [{"celsius": 25, "barrier_by_ωB97M-V_kJ_per_mol": 92.3, "log10_of_the_rate_per_second_in_pure_water": {"ωB97M-V": -3.4, "PBE0-D3(BJ)": -3.8, "r²SCAN-D4": -2.7, "LC-ωPBE-D3(BJ)": -5.7, "ωB97M-V in C-PCM": -4.7}}, {"celsius": 80, "barrier_by_ωB97M-V_kJ_per_mol": 101.8, "log10_of_the_rate_per_second_in_pure_water": {"ωB97M-V": -2.2, "PBE0-D3(BJ)": -2.6, "r²SCAN-D4": -1.7, "LC-ωPBE-D3(BJ)": -4.2, "ωB97M-V in C-PCM": -3.3}}, {"celsius": 160, "barrier_by_ωB97M-V_kJ_per_mol": 115.5, "log10_of_the_rate_per_second_in_pure_water": {"ωB97M-V": -1.0, "PBE0-D3(BJ)": -1.3, "r²SCAN-D4": -0.5, "LC-ωPBE-D3(BJ)": -2.6, "ωB97M-V in C-PCM": -1.9}}], "another_path": {"mechanism": "direct: no adduct of the new group was found to lie on the path", "points": ["the reactants' complex", {"point": "saddle 4", "what": "Between the two ends of its descents, Si3–O12 forms, Si3–Ge8 breaks and H31 moves from O12 to O9.", "unstable_mode_per_cm": "132i", "that_mode_mostly_changes": ["Si3–Ge8"], "free_energy_at_25_C_kJ_per_mol": {"ωB97M-V": 95.3, "PBE0-D3(BJ)": 98.0, "r²SCAN-D4": 91.6, "LC-ωPBE-D3(BJ)": 108.9, "ωB97M-V in C-PCM": 102.3}, "energy_without_thermal_terms_by_ωB97M-V_kJ_per_mol": 43.2, "centre": "Si3", "centre's_charge": 1.85, "centre's_neighbours": [{"atoms": "Si3–Ge8", "group": "GeH₃, which leaves", "length_ang": 3.068, "bond_order": 0.27, "charge": -0.3}, {"atoms": "Si3–O2", "group": "O(Si)", "length_ang": 1.614, "bond_order": 0.76, "charge": -1.0, "hydrogen_bonds_accepted": 0, "angle_from_the_leaving_atom": 87}, {"atoms": "Si3–O4", "group": "O(Si)", "length_ang": 1.617, "bond_order": 0.74, "charge": -1.0, "hydrogen_bonds_accepted": 0, "angle_from_the_leaving_atom": 80}, {"atoms": "Si3–O6", "group": "O(Si)", "length_ang": 1.635, "bond_order": 0.72, "charge": -1.0, "hydrogen_bonds_accepted": 1, "angle_from_the_leaving_atom": 85}, {"atoms": "Si3–O12", "group": "OH₂", "length_ang": 1.76, "bond_order": 0.52, "charge": -0.72, "hydrogen_bonds_accepted": 0, "angle_from_the_leaving_atom": 178}], "other_changing_bonds": [{"atoms": "O9–H31", "length_ang": 1.498, "bond_order": 0.2}, {"atoms": "O12–H31", "length_ang": 1.037, "bond_order": 0.62}]}, "intermediate 2", "saddle 3", "the products' complex"], "barrier_at_25_C_kJ_per_mol": {"ωB97M-V": 95.3, "PBE0-D3(BJ)": 98.0, "r²SCAN-D4": 91.6, "LC-ωPBE-D3(BJ)": 108.9, "ωB97M-V in C-PCM": 102.3}}, "net_reaction": {"about": "That bond's reaction with the neutral reagent, between separate molecules in the continuum with no explicit water, each at 1 mol/L but for water, which is pure. Against eight measured equilibria, ωB97M-V's net reactions are 28 kJ/mol (109%) too favourable for the four in which HF replaces a borate's OH, and 6 (47%) off on average for the rest.", "smiles": "O + [SiH3]O[Si]([GeH3])(O[SiH3])O[SiH3] >> O[Si](O[SiH3])(O[SiH3])O[SiH3] + [GeH4]", "free_energy_at_25_C_kJ_per_mol": {"ωB97M-V": -110.4, "PBE0-D3(BJ)": -95.1, "r²SCAN-D4": -109.7, "LC-ωPBE-D3(BJ)": -100.6, "CCSD(T)": -107.8, "ωB97M-V in C-PCM": -114.5}, "energy_without_thermal_terms_by_ωB97M-V_kJ_per_mol": -94.7}, "other_saddles_or_held_points": {"about": "These are the structures' own B3LYP-D4 energies, with no thermal terms, above the reactants' complex. None is on the paths above.", "list": [{"between": ["the reactants' complex", "an adduct"], "is_a_saddle": true, "energy_kJ_per_mol": 71.7, "changing_bonds_ang": ["O–H 1.22", "O–H 1.50", "O–H 1.04", "O–H 1.20"]}, {"between": ["intermediate 2", "an intermediate with the bond broken and a new group on the centre"], "is_a_saddle": true, "energy_kJ_per_mol": 73.1, "changing_bonds_ang": ["O–H 1.30", "O–H 1.13"]}, {"between": ["intermediate 2", "an adduct"], "is_a_saddle": true, "energy_kJ_per_mol": 76.8, "changing_bonds_ang": ["Si–Ge 2.90"]}, {"between": ["intermediate 1", "an intermediate with the bond broken and a new group on the centre"], "is_a_saddle": true, "energy_kJ_per_mol": 82.0, "changing_bonds_ang": ["Si–Ge 3.10"]}]}, "starts_in_the_search": 8389, "series": ["Si–GeH₃, with GeH₃ or OSiH₃ on the centre, in which what changes is the number of OSiH₃ groups on the centre", "Si(OSiH₃)₃–GeH₃ with each etchant"], "structures_ang": {"the separate cluster": ["Si -0.483 2.704 -0.866", "O 0.263 1.235 -0.905", "Si 0.215 -0.350 -0.514", "Ge 0.981 -1.669 -2.326", "O 1.154 -0.593 0.800", "Si 1.936 0.060 2.096", "O -1.324 -0.743 -0.133", "Si -2.411 -1.137 1.043", "H -0.449 3.286 -2.228", "H -1.888 2.546 -0.420", "H 0.243 3.590 0.074", "H 2.423 -1.278 -2.706", "H 0.963 -3.164 -1.949", "H 0.078 -1.466 -3.559", "H 1.180 -0.258 3.330", "H 2.036 1.531 1.937", "H 3.291 -0.533 2.173", "H -3.071 -2.410 0.670", "H -1.714 -1.292 2.342", "H -3.423 -0.060 1.142"], "the reactants' complex": ["Si -2.503 1.733 -0.077", "O -1.116 0.989 0.448", "Si -0.556 -0.452 1.010", "O -0.627 -1.547 -0.205", "Si -1.651 -2.380 -1.206", "O 1.019 -0.252 1.349", "Si 2.188 0.262 2.393", "Ge -1.817 -1.171 2.894", "O 3.357 0.837 -0.803", "O 1.068 2.386 -0.992", "O 0.283 0.731 -3.069", "O 1.865 -1.212 -1.902", "H -3.222 0.829 -1.006", "H -3.365 2.047 1.085", "H -2.102 2.974 -0.772", "H -0.990 -3.652 -1.572", "H -2.926 -2.644 -0.499", "H -1.908 -1.571 -2.420", "H 1.727 0.031 3.784", "H 3.417 -0.520 2.138", "H 2.441 1.706 2.192", "H -1.332 -2.553 3.370", "H -1.672 -0.166 4.052", "H -3.308 -1.273 2.515", "H 4.022 1.095 -1.458", "H 2.915 0.040 -1.189", "H 1.919 1.904 -0.857", "H 0.466 2.022 -0.320", "H 0.481 1.398 -2.367", "H -0.658 0.522 -2.963", "H 1.311 -1.528 -1.169", "H 1.273 -0.585 -2.385"], "saddle 1": ["Si -3.389 0.443 -1.042", "O -2.168 -0.021 -0.034", "Si -0.528 -0.105 -0.220", "O 0.113 -1.625 -0.314", "Si 0.700 -2.522 -1.567", "O -0.468 0.286 -1.874", "Si 0.139 1.095 -3.151", "Ge 0.816 1.694 0.583", "O 1.793 -1.258 2.890", "O 3.333 -1.332 0.607", "O -1.932 1.326 3.294", "O -0.695 -0.724 1.924", "H -4.637 0.411 -0.243", "H -3.523 -0.486 -2.190", "H -3.171 1.820 -1.547", "H 1.286 -3.752 -0.987", "H -0.390 -2.896 -2.502", "H 1.746 -1.785 -2.317", "H 1.504 1.605 -2.859", "H -0.733 2.247 -3.494", "H 0.209 0.184 -4.321", "H 0.353 3.004 -0.099", "H 2.288 1.486 0.152", "H 0.808 1.926 2.105", "H 2.380 -1.270 2.095", "H 2.126 -0.529 3.435", "H 4.289 -1.295 0.768", "H 3.136 -0.517 0.117", "H -2.880 1.351 3.091", "H -1.581 2.145 2.907", "H 0.195 -0.893 2.328", "H -1.122 -0.015 2.462"], "intermediate 1": ["Si -3.372 0.586 -0.955", "O -2.185 0.096 0.079", "Si -0.546 -0.087 -0.108", "O 0.037 -1.632 -0.281", "Si 0.563 -2.479 -1.594", "O -0.525 0.296 -1.787", "Si 0.024 1.098 -3.090", "Ge 0.917 1.689 0.542", "O 1.727 -1.482 2.777", "O 3.501 -1.215 0.696", "O -1.632 1.395 3.382", "O -0.652 -0.646 1.883", "H -3.104 1.944 -1.484", "H -4.630 0.615 -0.171", "H -3.534 -0.359 -2.087", "H 1.101 -3.763 -1.087", "H -0.546 -2.758 -2.538", "H 1.641 -1.755 -2.310", "H 1.430 1.543 -2.898", "H -0.811 2.296 -3.362", "H -0.030 0.206 -4.277", "H 0.435 3.016 -0.096", "H 2.340 1.450 -0.020", "H 1.064 1.930 2.059", "H 2.374 -1.392 2.035", "H 2.087 -0.937 3.493", "H 3.625 -2.017 0.164", "H 3.167 -0.551 0.071", "H -1.137 2.179 3.092", "H -2.553 1.586 3.145", "H 0.228 -0.929 2.260", "H -1.005 0.075 2.465"], "saddle 2": ["Si -0.626 -2.396 -1.810", "O -1.000 -1.102 -0.856", "Si -0.535 0.080 0.138", "O -1.412 0.510 1.423", "Si -1.803 0.152 2.991", "O 1.054 0.469 0.127", "Si 2.309 0.499 1.222", "Ge 0.354 -2.369 1.801", "O -0.866 3.780 0.007", "O -1.116 1.384 -0.886", "O 1.980 0.466 -2.644", "O -0.509 1.265 -3.335", "H 0.836 -2.461 -2.028", "H -1.319 -2.208 -3.106", "H -1.106 -3.635 -1.160", "H -2.719 1.234 3.421", "H -0.604 0.149 3.856", "H -2.502 -1.149 3.074", "H 1.809 0.816 2.576", "H 3.036 -0.788 1.218", "H 3.210 1.576 0.749", "H 1.193 -2.580 3.136", "H 1.236 -3.311 0.870", "H -0.780 -3.440 2.116", "H -1.552 3.983 0.664", "H -0.026 3.884 0.483", "H 2.208 -0.454 -2.852", "H -0.908 1.348 -1.905", "H 1.770 0.460 -1.690", "H -1.021 2.341 -0.541", "H 0.419 0.918 -3.256", "H -1.011 0.579 -3.802"], "intermediate 2": ["Si -2.878 1.315 -2.871", "O -1.710 0.551 -1.991", "Si -0.955 0.253 -0.595", "O 0.576 0.819 -0.720", "Si 1.560 1.431 -1.922", "O -1.723 0.968 0.621", "Si -1.979 1.666 2.088", "Ge 2.436 -2.532 -0.634", "O -0.740 -2.221 2.353", "O 1.746 -1.555 2.327", "O -0.927 -1.349 -0.272", "O 1.653 0.990 1.923", "H -3.660 2.212 -1.988", "H -2.220 2.101 -3.939", "H -3.766 0.292 -3.470", "H 1.072 2.776 -2.306", "H 2.920 1.521 -1.352", "H 1.532 0.532 -3.096", "H -1.131 2.873 2.218", "H -1.649 0.698 3.160", "H -3.409 2.041 2.169", "H 3.042 -3.883 -1.213", "H 3.141 -1.557 -1.673", "H 1.061 -2.636 -1.462", "H -0.961 -1.925 1.440", "H -1.266 -1.658 2.942", "H 0.759 -1.829 2.409", "H 2.061 -1.934 1.395", "H -0.226 -1.890 -0.699", "H 2.514 1.436 1.959", "H 1.751 -0.538 2.215", "H 1.375 1.033 0.985"], "saddle 3": ["Si -2.535 -1.245 -0.591", "O -0.950 -0.723 -0.547", "Si 0.419 -1.102 0.264", "O 0.184 -2.531 0.980", "Si 0.240 -3.529 2.292", "O 1.664 -1.171 -0.746", "Si 2.497 -1.065 -2.162", "Ge -1.850 2.483 1.299", "O -0.250 1.195 -2.555", "O 0.342 3.084 -0.815", "O 2.440 2.085 0.432", "O 0.774 0.060 1.359", "H -3.275 -0.280 -1.429", "H -3.082 -1.285 0.783", "H -2.584 -2.597 -1.194", "H 1.358 -4.485 2.121", "H -1.044 -4.261 2.369", "H 0.443 -2.727 3.521", "H 1.624 -1.475 -3.286", "H 2.961 0.327 -2.359", "H 3.661 -1.975 -2.070", "H -1.388 1.361 2.335", "H -2.437 3.503 2.352", "H -3.196 1.792 0.845", "H -0.983 1.427 -3.146", "H 0.032 0.533 1.791", "H 0.134 2.405 -1.532", "H -0.504 2.925 -0.018", "H 2.769 2.649 1.149", "H 1.185 2.762 -0.361", "H -0.608 0.512 -1.954", "H 1.961 1.349 0.875"], "the products' complex": ["Si -1.475 -0.971 -2.320", "O -0.849 -0.043 -1.088", "Si -1.217 0.302 0.478", "O 0.170 0.561 1.259", "Si 1.701 0.368 1.819", "O -2.027 -0.955 1.094", "Si -2.121 -2.349 1.963", "Ge 1.602 -3.000 -0.524", "O -2.189 1.591 0.579", "O 1.455 3.618 -0.508", "O 1.561 1.255 -1.887", "O -1.216 3.954 -0.125", "H -0.617 -0.753 -3.503", "H -1.459 -2.397 -1.925", "H -2.866 -0.545 -2.602", "H 2.576 -0.157 0.745", "H 2.199 1.691 2.262", "H 1.692 -0.575 2.961", "H -0.996 -2.422 2.925", "H -2.069 -3.507 1.041", "H -3.409 -2.350 2.694", "H 1.037 -4.326 -1.060", "H 0.720 -2.506 0.634", "H 1.609 -1.948 -1.644", "H -1.831 2.490 0.323", "H 3.036 -3.214 -0.009", "H 2.296 0.667 -1.653", "H 1.553 2.746 -0.967", "H 1.949 3.528 0.321", "H 0.757 0.763 -1.623", "H -1.338 4.620 0.569", "H -0.232 3.862 -0.229"], "saddle 4": ["Si 2.079 -2.709 -0.288", "O 1.594 -1.130 -0.209", "Si 0.345 -0.124 -0.023", "O -0.206 0.235 1.454", "Si -1.484 0.603 2.431", "O -0.694 0.150 -1.255", "Si -1.442 -0.763 -2.432", "Ge -1.348 -2.625 0.520", "O 0.240 3.537 0.324", "O 3.830 1.304 0.242", "O -2.046 2.727 -0.869", "O 1.317 1.323 -0.268", "H 1.343 -3.442 -1.341", "H 3.518 -2.659 -0.635", "H 1.910 -3.378 1.019", "H -1.669 -0.486 3.416", "H -1.163 1.865 3.136", "H -2.711 0.779 1.623", "H -2.737 -1.287 -1.948", "H -0.561 -1.864 -2.873", "H -1.681 0.177 -3.552", "H -1.825 -3.877 -0.336", "H -0.961 -3.424 1.839", "H -2.789 -2.159 1.004", "H -0.663 3.379 -0.060", "H 0.105 3.638 1.280", "H 4.021 0.869 1.090", "H 4.316 0.784 -0.418", "H -1.671 1.856 -1.101", "H -2.209 3.164 -1.719", "H 0.922 2.243 0.004", "H 2.318 1.293 -0.054"]}, "run_times": ["search by a learned potential (OrbMol-v2) plus a model of solvation (32 atoms): 1,442 s on 32 vCPUs (AMD EPYC).", "convergence of saddles, with the descents to their ends, by B3LYP-D4 in C-PCM water, in PySCF, 8 runs (32 atoms): 964 to 1,704 s each on 16 vCPUs (AMD EPYC, Intel Xeon).", "relaxation of the lowest candidates by B3LYP-D4 in C-PCM water, in PySCF, 5 runs (32 atoms): 53 to 852 s each on 16 vCPUs (AMD EPYC, Intel Xeon).", "vibrations by B3LYP-D4 in C-PCM water, in PySCF, 8 runs (32 atoms): 720 to 1,447 s each on 32 vCPUs (AMD EPYC, Intel Xeon).", "def2-TZVPD single points in PySCF, in four functionals in SMD water, and in ωB97M-V also in C-PCM and a vacuum, 12 runs (32 atoms): 632 to 1,064 s each on 8 vCPUs (AMD EPYC).", "search by a learned potential (OrbMol-v2) plus a model of solvation, 3 runs (12 to 20 atoms): 200 to 287 s each on 16 vCPUs (AMD EPYC, Intel Xeon).", "relaxation of the lowest candidates by B3LYP-D4 in C-PCM water, in PySCF, 2 runs (18 to 20 atoms): 370 to 395 s each on 8 vCPUs (AMD EPYC).", "vibrations by B3LYP-D4 in C-PCM water, in PySCF, 2 runs (18 to 20 atoms): 315 to 581 s each on 16 vCPUs (AMD EPYC).", "relaxation of the lowest candidates by B3LYP-D4 in C-PCM water, in PySCF, 3 runs (3 to 12 atoms): 17 to 133 s each on 4 vCPUs (AMD EPYC).", "vibrations by B3LYP-D4 in C-PCM water, in PySCF, 3 runs (3 to 12 atoms): 7 to 235 s each on 4 vCPUs (AMD EPYC, Intel Xeon).", "search by a learned potential (OrbMol-v2) plus a model of solvation, 2 runs (3 to 5 atoms): 10 to 15 s each on 4 vCPUs (AMD EPYC).", "def2-TZVPD single points in PySCF, in four functionals in SMD water, and in ωB97M-V also in C-PCM and a vacuum, 5 runs (3 to 20 atoms): 18 to 471 s each on 4 vCPUs (AMD EPYC)."]}